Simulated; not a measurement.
{"formula": "MnGeTeO6", "space_group": "P312", "property": "band gap", "method": {"name": "HSE06, without phonons or spin–orbit coupling, but for the values that name the coupling", "program": "dft", "known_error": "In our tests on eight chalcogenides of divalent manganese, HSE06 missed the measured gap by 0.3 eV on average, and was about 1 eV too narrow in the one oxide."}, "notes": ["Whether the gap is direct is judged in the zone of the magnetic cell, which is 4 times as large as the crystal's primitive cell and folds its bands.", "Excitations within a partly filled d shell can absorb light far below this gap.", "That is with the moments along c, and is only an estimate, since a magnet's band edges may be other states in the two methods.", "The remaining notes are on the crystal's structure and ground state.", "r²SCAN+U can choose the wrong magnetic order, or give one to a crystal that really has none."], "values": {"band_gap_eV": 3.22, "gap_type": "indirect", "least_direct_gap_eV": 3.32, "band_gap_with_spin_orbit_eV": 3.22, "sizes_of_the_largest_moments_within_atomic_spheres_μB": {"Mn": 4.37}}, "structure": {"cell": {"a": 5.012, "c": 4.697}, "sites": [["Mn", "1a", 0, 0, 0], ["Ge", "1d", "1/3", "2/3", 0.5], ["Te", "1f", "2/3", "1/3", 0.5], ["O", "6l", 0.0045, 0.3655, 0.7235]], "relaxed_in": "r²SCAN+U (U = 1.7 eV on Mn)", "starting_structure": "a calculated one from the Open Quantum Materials Database"}, "ground_state": {"method": "r²SCAN+U", "program": "dft", "energy_above_hull_meV_per_atom": 0, "band_gap_eV": 2.24, "band_gap_with_spin_orbit_eV": 2.25, "magnetic_order": "antiferromagnetic"}, "notes_on_the_results": {"notes": ["Spin–orbit coupling doesn't change the gap in r²SCAN+U on this structure, and so is taken not to change HSE06's."]}, "run_times": {"this_property": ["HSE06 single point with band energies (36 atoms, 18 k-points, bands at 5 k-points, spin-polarised): 2.7 min on 16 vCPUs (AMD EPYC)."]}}